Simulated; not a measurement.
{"formula": "Sr6Te3SeS2", "space_group": "C2/m", "property": "surface energy and band edges", "of": {"face": "(1 0 -1)", "termination": "Sr6Te3SeS2, with Sr6Te3SeS2 at 3.19 Å beneath it as cut"}, "method": {"name": "r²SCAN+rVV10 on a slab, with HSE06 for the band edges that are marked so", "program": "dft", "known_error": "In our tests on ten faces, ionisation energies were on average 0.4 eV off in HSE06 and 0.8 in r²SCAN, and up to 1.1 and 1.7 too low (MgO), and seven faces' affinities 0.3 and 0.4 eV off on average, and up to 0.9 and 1.2; the surface energy is untested."}, "notes": ["The cut breaks 4.9 Sr–Te (3.25 to 3.30 Å), 3.3 Sr–S (3.09 Å) and 1.6 Sr–Se (3.14 Å) bonds per nm², for the two new faces together.", "The slab is bare and stoichiometric. A learned potential (PET-OMat) chose its cut and starting positions, from which r²SCAN+rVV10 relaxed it, with its middle held. A reconstruction may have been missed.", "The remaining notes are on the crystal's structure and ground state.", "The gap in r²SCAN+rVV10 is typically 20 to 30% too narrow, by our tests.", "With spin–orbit coupling a gap in r²SCAN+rVV10 is usually too narrow, so it needn't be nearer the real one than the gap without."], "structure": {"cell": {"a": 7.793, "b": 13.497, "c": 7.841, "beta": 109.35}, "sites": [["Sr", "4i", 0.2371, 0, 0.7283], ["Sr", "8j", 0.246, 0.3304, 0.7295], ["Te", "2a", 0, 0, 0], ["Te", "4g", 0, 0.3351, 0], ["Se", "2d", 0, 0.5, 0.5], ["S", "4h", 0, 0.1668, 0.5]], "relaxed_in": "r²SCAN+rVV10", "starting_structure": "a calculated one from the Alexandria database", "slab": {"atoms": 72, "thickness_A": 19.1, "surface_cell": {"a": 9.04, "b": 13.5, "gamma": 90.0}}}, "values": {"surface_energy_J_per_m2": 0.46, "ionisation_energy_eV": 4.45, "electron_affinity_eV": 2.42, "ionisation_energy_hse06_eV": 4.66, "electron_affinity_hse06_eV": 2.21, "gap_at_face_eV": 2.03, "tensile_surface_stress_averaged_over_directions_N_per_m": 0.8, "outer_atoms_move_out_from_slab_middle_A": {"Sr": -0.07, "Te": 0.18, "Se": -0.02, "S": -0.12}}, "ground_state": {"method": "r²SCAN+rVV10", "program": "dft", "energy_above_hull_meV_per_atom": 35, "magnetic_order": "none"}, "notes_on_the_results": {"notes": ["The values leave out spin–orbit coupling, which takes the crystal's gap from 2.03 to 1.79 eV, and can move both band edges."]}, "run_times": {"this_property": ["The learned potential PET-OMat, first guess at the structure, which DFT may not use (12 atoms): 13 s on 4 vCPUs (AMD EPYC).", "The learned potential PET-OMat, screening and relaxations of candidate slabs, 3 runs (at most 128 atoms): from 41 s (1 face) to 4.0 min (17 faces) on 16 vCPUs, summing to 5.6 min.", "r²SCAN+rVV10 relaxation in a fixed cell, 6 runs (cell with vacuum, 4 steps): from 13 s (24 atoms, 9 k-points) to 61 s (72 atoms, 4 k-points) on 16 vCPUs, summing to 4.2 min.", "r²SCAN+rVV10 single point, 8 runs (cell with vacuum): from 12 s (24 atoms, 9 k-points) to 1.9 min (72 atoms, 4 k-points) on 16 vCPUs, summing to 5.1 min.", "r²SCAN+rVV10 single point, 4 runs: from 13 s (24 atoms, 4 k-points, cell with vacuum) to 26 s (12 atoms, 36 k-points) on 4 vCPUs, summing to 83 s.", "r²SCAN+rVV10 single point with band energies, 3 runs (cell with vacuum): from 51 s (36 atoms, 9 k-points, bands at 20 k-points) to 2.8 min (72 atoms, 4 k-points, bands at 14 k-points) on 16 vCPUs (Intel Xeon), summing to 6.1 min.", "r²SCAN+rVV10 single point with band energies (12 atoms, 3×3×3 k-mesh, bands at 1 k-point): 13 s on 4 vCPUs (Intel Xeon).", "HSE06 single point with band energies (12 atoms, 3×3×3 k-mesh, bands at 4 k-points): 18 s on 16 vCPUs (AMD EPYC).", "HSE06 single point, 3 runs (cell with vacuum): from 50 s (24 atoms, 4 k-points) to 2.5 min (48 atoms, 2 k-points) on 16 vCPUs (Intel Xeon), summing to 4.9 min.", "Together these used 7.1 vCPU-hours.", "These runs were for 3 cuts of its faces together."]}}